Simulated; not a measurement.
{"formula": "CsTmCoS3", "space_group": "Cmcm", "property": "dielectric response", "method": {"name": "r²SCAN+rVV10 finite displacements for the vibrations and the Born charges, by forces and Berry phases, and HSE06 perturbation theory for the electronic permittivity, at 0 K, in its magnetic order and averaged over that order's domains", "program": "our DFT code", "known_error": "In our tests of this method on magnetic insulators in which HSE06 gave a value, most of them with a U, the electronic permittivity was typically 5% from the measured one (12 crystals, whose mean errors reached 10%), and the static one typically 7% (15, many measured at room temperature, whose mean errors reached 21%), but no tested crystal had 4f in the core."}, "notes": ["The indices and the reflectance, at normal incidence, hold well below the gap and above the vibrations, and the polarisability is by Clausius and Mossotti's relation. A single permittivity is a mean over directions, and the single index and the reflectance follow from the mean electronic permittivity. The principal indices are listed lowest first, and the birefringence is their spread.", "Tensors have x along a and y in the plane of a and b, and a Born tensor is that of the atom at its site's listed position, with a row for each direction of the field. An element's sites are numbered in the structure's order.", "The listed frequencies are harmonic, at Γ and transverse, with each degenerate set given once. Stability away from Γ wasn't calculated.", "The remaining notes are on the crystal's structure and ground state.", "Tm is calculated as trivalent, with its 4f electrons held in the core, so their moment and levels are left out. Its PAW file is pslibrary's, regenerated with an added f projector that was set by agreement with VASP.", "Tm's empty 4f level may really lie below the conduction band, and narrow the gap.", "Without a U, the gap in r²SCAN+rVV10 of a compound with moments on an open d shell can be several times too narrow.", "r²SCAN+rVV10 can choose the wrong magnetic order, or give one to a crystal that really has none."], "caution": "Some of these results are doubtful; see the notes after them.", "values": {"static_permittivity": 10.7, "electronic_permittivity": 4.79, "ionic_permittivity": 5.91, "refractive_index": 2.19, "principal_refractive_indices": [1.958, 2.293, 2.3], "birefringence": 0.342, "reflectance_below_the_gap": 0.139, "electronic_polarisability_Å3_per_formula_unit": 20.5, "static_permittivity_tensor": [[11.9, 0, 0], [0, 6.4, 0], [0, 0, 13.8]], "electronic_permittivity_tensor": [[5.26, 0, 0], [0, 3.83, 0], [0, 0, 5.29]], "born_charges_e": [{"site": "Cs", "mean": 1.45, "tensor": [[1.11, 0, 0], [0, 1.99, 0], [0, 0, 1.24]]}, {"site": "Tm", "mean": 3.83, "tensor": [[4.87, 0, 0], [0, 1.58, 0.49], [0, 1.48, 5.02]]}, {"site": "Co", "mean": 1.08, "tensor": [[1.26, 0, 0], [0, 0.59, 0], [0, 0, 1.39]]}, {"site": "S1", "mean": -2.08, "tensor": [[-2.54, 0, 0], [0, -1.01, 0], [0, 0, -2.68]]}, {"site": "S2", "mean": -2.14, "tensor": [[-2.35, 0, 0], [0, -1.58, 0.06], [0, 0.18, -2.48]]}], "infrared_active_frequencies_cm-1": [43, 60, 66, 88, 104, 113, 125, 130, 203, 213, 248, 263, 278, 280, 322, 332], "permittivity_that_each_adds": [0.43, 0.02, 0.01, 0.47, 0.1, 0.76, 1.38, 0.01, 1.2, 0.52, 0.18, 0.01, 0.43, 0.23, 0.08, 0.07], "other_optical_frequencies_cm-1": [49, 54, 60, 64, 98, 108, 116, 200, 217, 224, 248, 262, 267, 282, 311, 314, 337], "highest_polar_longitudinal_frequency_cm-1": 353}, "structure": {"cell": {"a": 3.904, "b": 15.266, "c": 10.306}, "sites": [["Cs", "4c", 0, 0.2615, 0.25], ["Tm", "4a", 0, 0, 0], ["Co", "4c", 0, 0.5359, 0.25], ["S", "4c", 0, 0.951, 0.25], ["S", "8f", 0, 0.3862, 0.562]], "relaxed_in": "r²SCAN+rVV10", "starting_structure": "a calculated one from the Materials Project"}, "ground_state": {"method": "r²SCAN+rVV10", "program": "our DFT code", "energy_above_hull_meV_per_atom": 0, "magnetic_order_without_4f_moments": "antiferromagnetic"}, "notes_on_the_results": {"notes": ["Perturbation theory here doesn't take r²SCAN with spin, so the electronic permittivity is HSE06's, on the same structure. The field's k-mesh was a little too coarse. So HSE06's response is corrected by half of the change that PBEsol+U shows from that mesh to a converged one, since HSE06's electronic permittivity changed by about that share in our tests. Uncorrected, the mean electronic permittivity is 4.73.", "Of the 5.91 that the ions add to the mean permittivity, 1.38 comes from the vibration at 125 cm⁻¹ (kinetic energy 37% Tm, 33% Co and 30% S), 1.20 from that at 203 cm⁻¹ (82% S and 13% Tm) and 0.76 from that at 113 cm⁻¹ (49% Co, 27% Tm and 23% S). The lowest vibration that adds 0.1 or more is at 43 cm⁻¹ (47% Cs, 38% Tm and 12% S), and adds 0.43. The polar vibrations' mean frequency, weighted by what each adds and taken over inverse squares, is 108 cm⁻¹.", "The lowest optical vibration's kinetic energy is 47% Cs, 38% Tm and 12% S, and the highest one's 65% S and 35% Co.", "Where the gap without exact exchange is narrow or closed, as it is here, HSE06's electronic permittivity can be far off.", "The structure's symmetry forbids piezoelectricity.", "For comparison, the crystal was relaxed again and calculated wholly in PBEsol, with a U of 3.32 eV on Co, without dispersion forces. Its volume there is 0.7% smaller. Its gap on the k-mesh is then 1.25 eV. That gives a mean electronic permittivity of 6.08 and a static one of 12.7, with the lowest vibration at 38 cm⁻¹. That relaxation, and any run in PBEsol with phonons or Berry phases, count in this record's times, but not in its values."]}, "run_times": {"this_property": ["Our DFT code, r²SCAN+rVV10 finite-difference Γ-point phonons with their ground state (24 atoms, 45 k-points, spin-polarised): 2.0 h on 16 vCPUs (Intel Xeon).", "Our DFT code, r²SCAN+rVV10 single point with Berry-phase polarisation, 22 runs (24 atoms, 100 k-points, spin-polarised): 66 s to 3.8 min each on 16 vCPUs, summing to 48 min.", "Our DFT code, HSE06 single point (24 atoms, 16 k-points, spin-polarised): 17 min on 16 vCPUs (Intel Xeon).", "Our DFT code, HSE06 DFPT permittivity and Born charges with their ground state (24 atoms, 16 k-points, spin-polarised): 2.4 h on 32 vCPUs (Intel Xeon).", "Our DFT code, PBEsol+U single point, 6 runs (24 atoms, spin-polarised): from 17 s (8 k-points, light settings) to 32 s (16 k-points) on 4 vCPUs, summing to 2.6 min.", "Our DFT code, PBEsol+U single point, 2 runs (24 atoms, 60 k-points, spin-polarised): 27 s each on 16 vCPUs.", "Our DFT code, PBEsol+U search for the lowest filling of the orbitals, 3 runs (24 atoms, 4 k-points, spin-polarised, light settings): 16 to 46 s each on 4 vCPUs, summing to 81 s.", "Our DFT code, PBEsol+U single point with band energies, 4 runs (24 atoms, 60 k-points, spin-polarised): from 41 s (bands at 22 k-points) to 81 s (bands at 64 k-points) on 16 vCPUs, summing to 4.0 min.", "Our DFT code, PBEsol+U DFPT permittivity and Born charges with their ground state (24 atoms, 16 k-points, spin-polarised): 10 min on 16 vCPUs (Intel Xeon).", "Our DFT code, PBEsol+U DFPT permittivity and Born charges with their ground state (24 atoms, 45 k-points, 144-point k-mesh for the field's response in a reduced basis, spin-polarised): 9.8 min on 32 vCPUs (Intel Xeon).", "Our DFT code, PBEsol+U relaxation (24 atoms, 16 k-points, spin-polarised, 7 steps): 81 s on 16 vCPUs (AMD EPYC).", "Our DFT code, PBEsol+U DFPT Γ-point phonons, permittivity and Born charges with their ground state (24 atoms, 45 k-points, 144-point k-mesh for the field's response in a reduced basis, spin-polarised): 84 min on 32 vCPUs (Intel Xeon).", "Together these used 181 vCPU-hours."]}}